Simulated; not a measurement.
{"formula": "SbS", "space_group": "P-3m1", "property": "relaxed structure and formation energy", "method": {"name": "r²SCAN+rVV10", "program": "dft", "known_error": "On layered crystals in our tests, it missed measured formation enthalpies by 0.08 eV per atom and volumes by 1.9% on average. Its competing phases and elements may have used one too. Put on one zero, their energies agreed within 0.13 meV per atom in nine of ten, but about one magnetic run in fifty ended in another state."}, "notes": ["The values with spin–orbit coupling rest on a further run, with no atom moved. All the others leave it out.", "The hull is built from a list of measured and predicted phases of these elements, in the same method. Most of those were relaxed by a learned potential and then loosely by DFT, which in a few left the potential's cell as it was.", "A label such as Sb1 counts that element's sites, in the structure's order.", "The formation energy is relative to rhombohedral Sb and orthorhombic S₈."], "caution": "Some of these results are doubtful; see the notes after them.", "values": {"formation_energy_eV_per_atom": -0.186, "energy_above_hull_meV_per_atom": 79, "cohesive_energy_eV_per_atom": 3.12, "band_gap_eV": 0.0, "states_at_fermi_level_per_eV_per_atom": 0.04, "unenhanced_sommerfeld_coefficient_mJ_per_K2_per_mol_of_atoms": 0.1, "density_g_per_cm3": 4.95, "volume_Å3_per_atom": 25.78, "magnetic_order": "none", "formation_energy_with_spin_orbit_eV_per_atom": -0.178, "band_gap_with_spin_orbit_eV": 0.0, "states_at_fermi_level_with_spin_orbit_per_eV_per_atom": 0.05, "dimensions_of_bonding": 2, "is_polar": false, "nearest_neighbours_Å": {"Sb–S": 2.67, "Sb–Sb": 2.83}, "neighbours": {"Sb1": "6 S (3 at 2.67 and 3 at 2.90 Å) [SbS₆ octahedron, angles 86 to 96°]", "Sb2": "6 S (3 at 2.69 and 3 at 2.88 Å) [SbS₆ octahedron, angles 87 to 95°]", "Sb3": "3 Sb at 2.83 Å [trigonal pyramid]", "S1": "3 Sb at 2.69 Å", "S2": "3 Sb at 2.67 Å", "S3": "6 Sb (3 at 2.88 and 3 at 2.90 Å)"}, "lowest_mixture_of_other_formulas": [{"formula": "Sb2S3", "space_group": "Pnma", "share_of_atoms": 0.833, "formation_energy_eV_per_atom": -0.319, "structure_is_from": "the Materials Project"}, {"formula": "Sb", "share_of_atoms": 0.167}], "energy_above_that_mixture_meV_per_atom": 79}, "structure": {"cell": {"a": 3.955, "c": 22.839}, "sites": [["Sb", "2c", 0, 0, 0.1216], ["Sb", "2d", "1/3", "2/3", 0.2769], ["Sb", "2d", "1/3", "2/3", 0.5365], ["S", "2c", 0, 0, 0.3389], ["S", "2d", "1/3", "2/3", 0.0609], ["S", "2d", "1/3", "2/3", 0.8001]], "relaxed_in": "r²SCAN+rVV10", "before_relaxation": {"source": "a guess, made by putting other elements into another crystal's structure, and relaxing or resizing it with learned potentials", "space_group": "P-3m1", "cell": {"a": 3.932, "c": 24.689}, "sites": [["Sb", "2c", 0, 0, 0.1157], ["Sb", "2d", "1/3", "2/3", 0.2627], ["Sb", "2d", "1/3", "2/3", 0.5348], ["S", "2c", 0, 0, 0.3201], ["S", "2d", "1/3", "2/3", 0.0589], ["S", "2d", "1/3", "2/3", 0.8104]]}}, "notes_on_the_results": {"notes": ["DFT reaches this structure both by itself and after a learned potential has taken the relaxation's first steps. No distortion of lower symmetry was looked for, except any that an order of spins or orbitals brings, so the crystal may be unstable against one.", "The states at the Fermi level are averaged over about 0.1 eV. Its bands overlap so little that this average may be what gives it most of them, so they and the Sommerfeld coefficient are only rough.", "The crystal's relaxation moved far from the starting structure.", "Through their 6 S, Sb1 and Sb2 each share edges with 9 Sb, and corners with 3 Sb (Sb–S–Sb 180°).", "The strongest bonds, judged by their lengths, form layers, and the shortest contact between those is S–S at 3.60 Å.", "Another structure of this formula, one built by analogy with a form of AsS, in space group C2/c, made of separate Sb₄S₄ molecules, lies 52 meV per atom below the crystal. That structure has a formation energy of −0.239 eV per atom and 29.3 Å³ per atom, and is listed with 16 atoms in its primitive cell. On its own mesh of k-points, that structure's gap is 1.1 eV in r²SCAN+rVV10.", "No moments survive from a start with parallel spins.", "It has no gap, as the valence and conduction bands overlap, by at least 0.10 eV.", "With spin–orbit coupling it has no gap, as the valence and conduction bands touch. Without it there is none, as they overlap by at least 0.10 eV.", "Its bands, in r²SCAN+rVV10, touch or overlap only slightly, and that functional can close a real gap."]}, "run_times": {"relaxation_and_ground_state": ["The learned potential PET-MAD, first guess at the structure, which DFT may not use (12 atoms): 13 s on 4 vCPUs (AMD EPYC).", "r²SCAN+rVV10 single point, 3 runs (12 atoms): from 8 s (144 k-points, light settings) to 11 s (36 k-points, spin-polarised) on 4 vCPUs (AMD EPYC), summing to 30 s.", "r²SCAN+rVV10 single point (12 atoms, 144 k-points, spin-polarised, light settings): 8 s on 16 vCPUs (AMD EPYC).", "r²SCAN+rVV10 relaxation, 4 runs (12 atoms): from 8 s (98 k-points, 5 steps) to 16 s (144 k-points, 9 steps) on 16 vCPUs (AMD EPYC), summing to 50 s.", "r²SCAN+rVV10 single point with band energies, 4 runs (12 atoms, 200 k-points): from 7 s (bands at 30 k-points) to 15 s (bands at 309 k-points) on 16 vCPUs (AMD EPYC), summing to 42 s.", "r²SCAN+rVV10 single point with density of states (12 atoms, 144 k-points, 1,152-point k-mesh for the density of states): 14 s on 16 vCPUs (AMD EPYC).", "r²SCAN+rVV10+SOC single point with density of states (12 atoms, 144 k-points, 1,152-point k-mesh for the density of states): 2.0 min on 16 vCPUs (AMD EPYC).", "r²SCAN+rVV10+SOC single point with band energies, 2 runs (12 atoms, 144 k-points): 12 s (bands at 10 k-points) and 2.8 min (with a search for the band edges over many further k-points) on 16 vCPUs (AMD EPYC).", "Together these used 1.9 vCPU-hours."]}}